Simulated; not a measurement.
{"material": "amorphous Hf₆₇Ti₂₃Nb₁₀ oxide", "family": "amorphous high-κ oxides", "design": {"base": "Hf", "second": "Ti", "second_percent": 23, "third": "Nb", "third_percent": 10, "fourth": null, "fourth_percent": 0, "nitrogen": 0}, "nominal_atomic_percent": {"Hf": 21.97, "Nb": 3.28, "O": 67.21, "Ti": 7.54}, "method": "One cell of this glass, which learned potentials quenched from the melt and DFT then relaxed. One cell's values scatter about the glass's. Springs kept the hot anions from pairing. So fast a quench leaves more disorder than a real glass has, and the composition may really crystallise or unmix. VASP then calculated the cells in r²SCAN+rVV10 at one k-point, without spin. A cell counts as relaxed if no force is over 0.15 eV/Å. A learned potential proposes how the ions follow a strain or a field, and directions in which it slides are pinned. That can leave one cell's modulus a fifth too high. The moduli are Voigt's averages, an upper bound. Neighbours are counted within 1.32 times the cation's usual distance to its three nearest anions, and their means are over the cations. The mean bond length averages each kind of bond's median. The formation energy is from the elements' crystals and molecules, whose runs had their own cutoff and k-meshes, with no correction. The electrons' responses are plain r²SCAN's. The spectrum is of independent electrons on a finer mesh, with the empty bands raised by HSE06's shift. Tauc's line is fitted where α is 30,000 to 200,000 per cm, and no gap is given where it ends well below the cells' lowest transitions. The index is at 633 nm, from ε∞ in a finite field, with that spectrum's dispersion.", "check_against_measurements": {"summary": "Against measurements on dense films and bulk glasses of oxides and oxynitrides, this method's mean error, and its root-mean-square error in a change, were: density 1% low and 5% (45 cases); Young's modulus 18% low and 21% (29 cases); index 1% high and 3% (34 cases); dielectric constant κ 3% low and 37% (76 cases); Tauc gap 13% low and 23% (31 cases, and 1 with no value). Over amorphous materials of all sorts, they were 1% high and 2% for 50 bond lengths, and 1% high and 13% for 53 coordination numbers. No formation energy or thermal conductivity was compared.", "properties": {"density": {"bar": "met", "least_change_taken_as_resolved": "12%"}, "Young's modulus": {"bar": "missed, with an error in a change of 21% (23% among films), against a bar of 11% and 64% for predicting no change", "least_change_taken_as_resolved": "26%"}, "refractive index": {"bar": "missed, with an error in a change of 4.1% among films, against a bar of 3.5% and 19% for predicting no change", "least_change_taken_as_resolved": "7%"}, "dielectric constant κ": {"bar": "missed, with an error in a change of 37% (45% among films), against a bar of 15% and 90% for predicting no change", "least_change_taken_as_resolved": "57%"}, "Tauc gap": {"bar": "missed, with an error in a change of 23%, against a bar of 9% and 39% for predicting no change", "least_change_taken_as_resolved": "26%"}, "mean bond length": {"bar": "missed, with an error in a change of 2.7% among films, against a bar of 2% and 22% for predicting no change", "least_change_taken_as_resolved": "4%"}, "mean coordination number": {"bar": "missed, with an error in a change of 13% (15% among films), against a bar of 10% and 69% for predicting no change", "least_change_taken_as_resolved": "17%"}}}, "atoms_in_the_cell": {"Hf": 21, "Nb": 4, "O": 66, "Ti": 7}, "density_g_per_cm3": 7.726, "youngs_modulus_gpa": 115.742, "mean_coordination": 6.219, "mean_bond_length_angstrom": 2.06, "formation_energy_ev_per_atom": -3.518, "static_dielectric_constant": 24.083, "refractive_index": 2.182, "tauc_gap_ev": 4.311, "bulk_modulus_gpa": 74.844, "shear_modulus_gpa": 46.585, "electronic_dielectric_constant": 4.578, "hse06_gap_between_levels_at_gamma_ev": 4.257, "failures": [], "structure_from_the_learned_potential": {"cubic_cell_side_angstrom": 10.61, "positions_angstrom": {"Hf": [[1.277, 1.88, 6.832], [5.702, 3.347, 9.413], [7.702, 7.674, 1.744], [3.486, 4.629, 6.283], [0.279, 4.93, 8.104], [4.958, 1.2, 6.594], [1.153, 2.752, 3.475], [8.546, 9.127, 4.486], [3.43, 3.005, 1.254], [6.564, 6.836, 9.52], [9.545, 5.06, 0.992], [4.365, 8.598, 1.608], [3.579, 5.718, 9.597], [8.839, 1.14, 6.431], [3.955, 8.294, 7.133], [6.964, 10.475, 8.824], [1.528, 8.013, 10.399], [9.748, 10.504, 0.946], [5.984, 6.828, 4.449], [3.386, 0.277, 9.168], [3.075, 5.564, 3.176]], "Nb": [[8.597, 2.412, 3.58], [6.486, 0.795, 1.06], [8.45, 7.582, 7.235], [1.072, 7.412, 5.686]], "O": [[0.08, 0.263, 6.545], [7.002, 3.299, 3.179], [5.404, 0.031, 10.201], [8.374, 9.56, 6.471], [6.867, 1.018, 7.108], [2.768, 6.61, 6.596], [9.539, 6.362, 8.164], [10.011, 2.816, 7.62], [2.78, 1.317, 0.249], [2.983, 9.706, 2.944], [3.461, 3.821, 10.083], [4.623, 7.341, 8.838], [2.546, 8.976, 5.666], [4.366, 7.281, 3.054], [4.606, 4.761, 7.982], [2.872, 1.674, 2.719], [1.892, 1.399, 4.918], [4.499, 4.482, 2.189], [4.662, 0.221, 4.891], [8.244, 6.546, 0.136], [7.813, 10.101, 0.268], [9.294, 6.509, 2.61], [5.38, 7.967, 5.92], [0.339, 5.811, 6.111], [10.094, 4.203, 9.839], [8.185, 7.292, 5.399], [5.48, 10.358, 2.136], [6.902, 8.457, 3.482], [3.191, 6.982, 0.636], [2.285, 4.129, 4.55], [7.833, 4.021, 0.723], [6.824, 5.213, 5.279], [8.208, 1.209, 2.035], [7.057, 6.381, 7.65], [0.504, 0.952, 2.21], [9.899, 1.659, 10.594], [6.757, 6.002, 2.534], [7.203, 1.816, 9.81], [10.228, 2.424, 4.83], [1.33, 0.882, 8.692], [0.104, 8.304, 7.072], [4.348, 5.555, 4.738], [5.497, 2.544, 0.884], [9.143, 9.041, 2.348], [10.496, 8.478, 4.413], [8.463, 0.556, 4.449], [1.647, 6.163, 9.132], [2.214, 9.076, 8.544], [7.887, 2.798, 5.512], [1.906, 4.125, 2.016], [7.272, 3.717, 8.19], [2.997, 9.515, 0.304], [0.862, 9.145, 1.499], [10.471, 9.336, 9.854], [4.589, 1.918, 8.579], [1.517, 6.849, 3.632], [7.55, 8.547, 8.749], [9.855, 3.551, 2.573], [8.971, 0.612, 8.465], [6.015, 7.971, 0.628], [0.419, 6.691, 0.908], [3.016, 0.778, 6.997], [1.895, 3.793, 7.312], [5.017, 3.138, 6.004], [5.644, 5.223, 10.403], [4.947, 9.975, 7.864]], "Ti": [[6.391, 4.381, 1.806], [2.961, 10.488, 4.652], [0.132, 7.66, 2.594], [6.747, 3.919, 6.386], [2.146, 0.223, 1.682], [0.435, 9.941, 8.188], [9.019, 2.445, 9.336]]}}, "structure_relaxed_by_dft": {"cubic_cell_side_angstrom": 10.581, "positions_angstrom": {"Hf": [[1.284, 1.881, 6.825], [5.686, 3.324, 9.393], [7.678, 7.685, 1.708], [3.486, 4.627, 6.262], [0.285, 4.924, 8.089], [4.956, 1.208, 6.574], [1.139, 2.753, 3.47], [8.518, 9.113, 4.467], [3.402, 2.995, 1.239], [6.553, 6.785, 9.471], [9.52, 5.063, 0.998], [4.356, 8.575, 1.587], [3.569, 5.703, 9.585], [8.81, 1.152, 6.428], [3.934, 8.279, 7.124], [6.942, 10.42, 8.81], [1.516, 7.997, 10.344], [9.721, 10.475, 0.949], [5.969, 6.819, 4.422], [3.374, 0.263, 9.148], [3.067, 5.553, 3.16]], "Nb": [[8.561, 2.412, 3.583], [6.475, 0.799, 1.072], [8.441, 7.557, 7.197], [1.071, 7.4, 5.661]], "O": [[0.077, 0.273, 6.511], [6.953, 3.268, 3.158], [5.391, 0.008, 10.186], [8.339, 9.528, 6.457], [6.856, 1.016, 7.114], [2.762, 6.588, 6.589], [9.521, 6.346, 8.17], [9.977, 2.802, 7.609], [2.748, 1.309, 0.246], [2.986, 9.674, 2.939], [3.446, 3.8, 10.035], [4.625, 7.301, 8.799], [2.534, 8.952, 5.651], [4.349, 7.258, 3.034], [4.616, 4.739, 7.967], [2.857, 1.677, 2.714], [1.883, 1.405, 4.91], [4.477, 4.469, 2.177], [4.656, 0.238, 4.862], [8.229, 6.52, 0.125], [7.789, 10.027, 0.29], [9.259, 6.5, 2.602], [5.366, 7.941, 5.906], [0.32, 5.807, 6.091], [10.08, 4.194, 9.823], [8.163, 7.27, 5.361], [5.462, 10.332, 2.137], [6.879, 8.446, 3.448], [3.174, 6.964, 0.635], [2.286, 4.122, 4.539], [7.816, 3.998, 0.705], [6.829, 5.197, 5.215], [8.199, 1.191, 2.028], [7.058, 6.313, 7.594], [0.492, 0.946, 2.231], [9.887, 1.661, 10.57], [6.736, 5.994, 2.5], [7.194, 1.774, 9.796], [10.19, 2.417, 4.829], [1.318, 0.875, 8.668], [0.084, 8.289, 7.064], [4.349, 5.544, 4.722], [5.463, 2.532, 0.869], [9.136, 9.016, 2.347], [10.469, 8.471, 4.408], [8.436, 0.566, 4.449], [1.643, 6.157, 9.107], [2.212, 9.048, 8.511], [7.865, 2.812, 5.513], [1.88, 4.122, 2.002], [7.281, 3.693, 8.202], [2.993, 9.486, 0.292], [0.876, 9.127, 1.498], [10.433, 9.299, 9.848], [4.585, 1.892, 8.564], [1.509, 6.834, 3.639], [7.517, 8.49, 8.715], [9.814, 3.544, 2.576], [8.981, 0.562, 8.45], [5.989, 7.936, 0.597], [0.417, 6.672, 0.904], [3.016, 0.776, 6.974], [1.895, 3.787, 7.288], [5.027, 3.145, 5.996], [5.628, 5.194, 10.393], [4.944, 9.949, 7.841]], "Ti": [[6.363, 4.379, 1.786], [2.952, 10.47, 4.64], [0.134, 7.651, 2.584], [6.746, 3.961, 6.388], [2.136, 0.219, 1.686], [0.36, 9.943, 8.158], [8.995, 2.471, 9.333]]}}, "run_times": ["melt and quench on the learned potential PET-MAD-S 1.6 (with VASP's single points, to correct its pressure), 6 runs (97 to 101 atoms): 5,639 to 9,476 s each on 4 vCPUs (AMD EPYC).", "r²SCAN+rVV10 relaxation in VASP, 6 runs (97 to 101 atoms): 445 to 1,941 s each on 16 vCPUs (AMD EPYC, Intel Xeon).", "r²SCAN response to a field in VASP, 4 runs (97 to 101 atoms): 1,677 to 4,551 s each on 16 vCPUs (AMD EPYC).", "r²SCAN response to a field in VASP (again, by damped steps, as the Born charges had missed their sum rule) (101 atoms): 4,746 s on 16 vCPUs (AMD EPYC).", "r²SCAN+rVV10 force constants in VASP, 4 runs (97 to 101 atoms): 799 to 1,204 s each on 16 vCPUs (AMD EPYC, Intel Xeon).", "r²SCAN+rVV10 elastic constants in VASP, 6 runs (97 to 101 atoms): 1,022 to 4,700 s each on 16 vCPUs (AMD EPYC, Intel Xeon).", "HSE06 levels in VASP, 4 runs (97 to 101 atoms): 208 to 401 s each on 16 vCPUs (AMD EPYC, Intel Xeon).", "r²SCAN optical spectrum in VASP, 4 runs (97 to 101 atoms): 762 to 1,279 s each on 16 vCPUs (AMD EPYC)."]}